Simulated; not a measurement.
{"formula": "La8SiBi5", "space_group": "I-4", "property": "orbital make-up of the electronic states", "method": {"name": "r²SCAN+rVV10, with Löwdin's projections of the states", "program": "our DFT code", "known_error": "In our tests on 61 crystals, our DFT code and VASP agreed within 0.05 eV on a centre and 1 point on a share nine times in ten, but another choice of orbitals often changes a share by 10 to 60% of itself, and typically moves a centre by 0.1 eV, or by 0.3 for an early metal's d and 0.7 for a metal's p."}, "notes": ["Our DFT code projects the states on free atoms' orbitals, made orthogonal by Löwdin's method, and our own script averages over energy, so counts and shares are approximate.", "A shell's centre is the mean energy of the middle 80% of its filled states, over all its element's atoms, and its marks are the means around their 10% and 90% points. Its count includes its share of the bonds, so a formally empty shell has one too.", "Energies are from the Fermi level, and states are counted down to −12 eV, or −17 for La 5d, Si 3p, Bi 6s and Bi 6p. A shell may have gaps between its marks, so its centre is a mean and needn't be a level. Weight in a distant band can pull a mark far out, and the centre too.", "Densities of states are of both spins, and are converged to about 5%, except beside narrow peaks and in dips. Those at the Fermi level are averaged over about 0.1 eV, so beside a steep edge they take in its tail.", "The rest of the states lies in shells that aren't named, such as most elements' outer s, or in no orbital, as between the atoms. Most metals' empty p shells aren't projected on, so their neighbours' counts and shares take in part of that weight.", "The d shell of La is wide enough to take in part of the neighbours' states, so its weight in the filled states and at the Fermi level can be too high.", "The f shell of La is empty in the free atom, so its count is mixed in from other states, and its weight in the filled states and at the Fermi level depends much on the projection.", "These states are calculated without spin–orbit coupling, which would split Bi 6p."], "caution": "The crystal's structure or ground state is in some doubt; see the notes after the results.", "structure": {"cell": {"a": 9.733, "c": 9.829}, "sites": [["La", "8g", 0.0685, 0.1765, 0.2975], ["La", "8g", 0.0709, 0.3014, 0.9498], ["Si", "2a", 0, 0, 0], ["Bi", "2c", 0, 0.5, 0.25], ["Bi", "8g", 0.1185, 0.2534, 0.6224]], "relaxed_in": "r²SCAN+rVV10", "starting_structure": "a calculated one from the Alexandria database"}, "values": {"filled_shells": {"La 5d": {"electrons_per_atom": 2.1, "centre_eV": -2.01, "lower_mark_eV": null, "upper_mark_eV": -0.3}, "La 4f": {"electrons_per_atom": 0.1, "centre_eV": -1.57, "lower_mark_eV": -3.7, "upper_mark_eV": -0.2}, "Si 3p": {"electrons_per_atom": 3.0, "centre_eV": -1.66, "lower_mark_eV": -2.7, "upper_mark_eV": -1.2}, "Bi 6s": {"electrons_per_atom": 1.6, "centre_eV": -10.9, "lower_mark_eV": -11.1, "upper_mark_eV": -10.7}, "Bi 6p": {"electrons_per_atom": 3.6, "centre_eV": -2.48, "lower_mark_eV": -3.5, "upper_mark_eV": -1.5}}, "states_at_the_fermi_level_per_eV_per_atom": 0.81, "mean_states_per_eV_per_atom_in_ranges_from_the_fermi_level": {"−1.5 to 0 eV": 0.44, "−0.3 to 0 eV": 0.6, "0 to 0.3 eV": 0.93, "0 to 1.5 eV": 1.37}, "shares_at_the_fermi_level_percent": {"La 5d": 81, "La 4f": 7, "Bi 6p": 5, "Si 3p": 1, "the rest": 5}, "states_at_the_fermi_level_per_eV_per_atom_of_its_element": {"La 5d": 1.15, "La 4f": 0.096, "Si 3p": 0.15, "Bi 6s": 0.008, "Bi 6p": 0.11}}, "ground_state": {"method": "r²SCAN+rVV10", "program": "our DFT code", "energy_above_hull_meV_per_atom": 29, "magnetic_order": "ferromagnetic"}, "notes_on_the_results": {"notes": ["Part of La 5d lies far down, among the s bands, which pull its lower mark down to −6.1 eV, so that isn't given as a value.", "Within 1.5 eV of the Fermi level the density of states, per eV and atom and averaged over about 0.1 eV, is highest (4.06) at the upper end of that range. Within 1.5 eV of the Fermi level it is lowest (0.018) at −0.85 eV.", "The remaining notes are on the crystal's structure and ground state.", "DFT often gives a metal weak moments that the real one lacks, so this one's may not be real."]}, "run_times": {"this_property": ["Our DFT code, r²SCAN+rVV10 single point with density of states, 2 runs (14 atoms, 5×5×5 k-mesh, 10×10×10 k-mesh for the density of states, spin-polarised): 4.4 to 5.2 min each on 16 vCPUs (AMD EPYC)."]}}